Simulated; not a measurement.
{"formula": "MgSnVCl6", "space_group": "P-31c", "property": "effective masses", "method": {"name": "r²SCAN+U without spin–orbit coupling or phonons, as the bare bands' conductivity masses, averaged over each edge's carriers at 300 K", "program": "The DFT code and BoltzTraP2 26.3.1"}, "notes": ["A carrier's mass is the harmonic mean over directions.", "The distance to the next band is the least at one k-point, among the states within 0.1 eV of the edge.", "Spin–orbit coupling on its heavy atoms can change the masses markedly.", "The moments are held in their order, which a real crystal may have lost at 300 K. Another order, even of nearly the same energy, can halve or double a heavy mass.", "These masses can depend strongly on the U, and with the same U two codes differed by a quarter in one of our tests. Real carriers in such a crystal may hop as small polarons, which are left out.", "Coordinates of k are in the reciprocal axes of the conventional cell.", "The remaining notes are on the crystal's structure and ground state.", "In our tests on five chlorides and bromides, the gap in r²SCAN with a U was up to 1.5 eV too narrow.", "With spin–orbit coupling a gap in r²SCAN+U is usually too narrow, so it needn't be nearer the real one than the gap without.", "r²SCAN+U can choose the wrong magnetic order, or give one to a crystal that really has none."], "caution": "Some of these results are doubtful; see the notes after them.", "values": {"electron_mass_mₑ": 1.3, "electron_masses_by_direction_mₑ": {"in the ab plane": 1.6, "along c": 0.97}, "electron_density_of_states_mass_mₑ": 3.2, "effective_density_of_conduction_states_at_300_K_per_cm3": 1.5e+20, "conduction_bottom_at": "M", "distance_to_the_next_conduction_band_of_its_spin_eV": 0.15, "hole_mass_mₑ": 15, "hole_masses_by_direction_mₑ": {"in the ab plane": 11, "along c": 42}, "hole_density_of_states_mass_mₑ": 14, "effective_density_of_valence_states_at_300_K_per_cm3": 1.3e+21, "valence_top_at": "near k = (0.32, 0.32, 0.11)", "distance_to_the_next_valence_band_of_its_spin_eV": 0.0}, "structure": {"cell": {"a": 6.456, "c": 12.286}, "sites": [["Mg", "2c", "1/3", "2/3", 0.25], ["Sn", "2b", 0, 0, 0], ["V", "2d", "2/3", "1/3", 0.25], ["Cl", "12i", 0.0007, 0.3616, 0.6353]], "relaxed_in": "r²SCAN+U (U = 1 eV on V)", "starting_structure": "a calculated one from the Alexandria database"}, "ground_state": {"method": "r²SCAN+U", "program": "dft", "energy_above_hull_meV_per_atom": 32, "magnetic_order": "antiferromagnetic"}, "notes_on_the_results": {"on_the_method": {"known_error": "We have no test on magnets or on bands as narrow as its holes', whose masses depend strongly on the functional and the U, and whose real carriers often hop as small polarons."}}, "run_times": {"this_property": ["r²SCAN+U single point with band energies, 6 runs (18 atoms, 108 k-points, spin-polarised): from 8 s (bands at 1 k-point) to 4.1 min (bands at 320 k-points) on 16 vCPUs, summing to 10 min.", "BoltzTraP2, band interpolation and Boltzmann transport (18 atoms, 16 bands, 388 irreducible k-points): 9 s on 4 vCPUs (AMD EPYC).", "Together these used 2.8 vCPU-hours."]}}